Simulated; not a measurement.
{"formula": "Na2YNpTe4", "space_group": "P2/m", "property": "magnetic ordering temperature, exchange couplings and magnons", "method": {"name": "r²SCAN linear response, with a classical Monte Carlo", "program": "The DFT code and UppASD 6.0.2", "known_error": "Our tests had too few crystals with such spins to give its error."}, "notes": ["These values belong to the calculated collinear order, which may well not be the real one, and another order would have others.", "The spins are turned slightly, with all the electrons free to relax, and the energy is mapped on E = −Σ J e·e over pairs of unit vectors, so a positive J favours parallel spins.", "The response is on a k-mesh of 48 points, with 172 empty bands and a smearing of 0.05 eV.", "The Curie–Weiss temperature is much rougher than an ordering temperature, and can have the wrong sign where couplings compete.", "With the same couplings, quantum spins S would have mean-field and Curie–Weiss temperatures (S + 1)/S times as large as these classical ones.", "The remaining notes are on the crystal's structure and ground state.", "A partly filled 5f shell has several states in r²SCAN, and a calculation can end in one that is up to 0.1 eV per atom above the lowest, with another gap and another ranking of the magnetic orders.", "The ground state's moments on neptunium are the spins alone, without the orbital moments that spin–orbit coupling brings. The real moments on neptunium, and their order, may be quite different, or they may vanish.", "The ground state's two gaps alone don't show whether spin–orbit coupling has inverted the bands.", "With moments on an open 5f shell, the gap in r²SCAN+rVV10 was typically one to two thirds of HSE06's in our tests, both without spin–orbit coupling, which may narrow them.", "With spin–orbit coupling a gap in r²SCAN+rVV10 is usually too narrow, unless the bands are inverted, so it needn't be nearer the real one than the gap without.", "r²SCAN+rVV10 can choose the wrong magnetic order, or give one to a crystal that really has none."], "caution": "Some of these results are doubtful; see the notes after them.", "structure": {"cell": {"a": 7.741, "b": 4.455, "c": 7.846, "beta": 109.06}, "sites": [["Na", "1a", 0, 0, 0], ["Na", "1e", 0.5, 0.5, 0], ["Y", "1f", 0, 0.5, 0.5], ["Np", "1g", 0.5, 0, 0.5], ["Te", "2m", 0.2401, 0, 0.7368], ["Te", "2n", 0.2469, 0.5, 0.2596]], "relaxed_in": "r²SCAN+rVV10", "starting_structure": "a calculated one from the Alexandria database"}, "values": {"neel_temperature_K": null}, "ground_state": {"method": "r²SCAN+rVV10", "program": "dft", "energy_above_hull_meV_per_atom": 2, "magnetic_order": "antiferromagnetic", "kind_of_order_is_decided_in_this_method": false}, "notes_on_the_results": {"notes": ["Because of the f moments of Np, none of the figures below is given as a value.", "In this calculation it is an insulator. Its spins are Np 3.99 μB, with what they induce around them. Spin–orbit coupling is left out, and the functional describes the f moments of Np badly, so what follows may be far from the truth.", "The chief couplings in meV, each with the first atom's number of such neighbours and how their spins lie: Np–Np +3.21 (2 at 4.46 Å, opposed), −0.09 (2 at 7.74 Å, opposed), −0.16 (2 at 8.91 Å, parallel), −0.03 (4 at 9.02 Å, parallel).", "All of one atom's couplings add up to: Np −6.30 meV. In such a sum each counts as positive where it favours this order. The model fades them out between 7 and 14 Å, and each sum is of the faded ones, though the chief couplings are given whole. In the model, parallel spins lie 6.3 meV per spin below this order, with the structure held.", "Cooled in UppASD, the model ends in another collinear order, 6.3 meV per spin below this order. In that state the Np–Np pairs at 4.46 Å that are opposed in this order have a mean cosine of +1.00, and the Np–Np pairs at 8.93 Å that are parallel in this order have a mean cosine of −1.00.", "In a classical Monte Carlo (UppASD) the cooled state orders at 5.8 K, against 25 K in mean field. That state isn't the collinear order that was calculated. Couplings from small turns may not hold so far from the calculated order, so they suggest only that turning some spins would lower it. In one direction the order has next to no stiffness, so the Monte Carlo's figure depends much on the shape of the sample that was simulated, and isn't given as a value. The Curie–Weiss temperature is +24 K for these classical spins.", "In our tests this response put near neighbours' couplings up to about 4 meV too far in favour of the order that it started from. With couplings as weak as these, that can decide whether the order is stable, and raise its temperature and its magnons' energies and speeds.", "The remaining notes are on the crystal's structure and ground state.", "Its orders lie further apart than couplings of spins could put them, mostly by their fillings of the 5f orbitals, so the order is in doubt."]}, "run_times": {"this_property": ["r²SCAN single point (16 atoms, 3×3×3 k-mesh, spin-polarised, light settings): 40 s on 4 vCPUs (Intel Xeon).", "r²SCAN single point with exchange couplings (16 atoms, 48 k-points, spin-polarised): 5.3 min on 32 vCPUs (Intel Xeon).", "UppASD, classical Heisenberg Monte Carlo temperature scan with the model's ground state (2 spins and 42 couplings per cell, supercells of some thousands of spins): 20 s on 16 vCPUs (Intel Xeon).", "Together these used 2.9 vCPU-hours."]}}